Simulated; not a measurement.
{"formula": "Mn3Ga", "space_group": "I4/mmm", "property": "magnetocrystalline anisotropy and orbital moments", "method": {"name": "r²SCAN with spin–orbit coupling, by second variation with a local stand-in for r²SCAN's exchange–correlation kernel in the spins' response", "program": "dft", "known_error": "On 20 ferromagnetic metals in our tests, given their measured structures and orders, it had the measured easy direction for 15 and the anisotropy constant within a factor of two for 10, but another order can reverse its sign."}, "notes": ["Orbital moments are means over a site's atoms, within atomic spheres, in second variation, and positive where parallel to the atom's spin.", "The finest k-mesh has 6,912 points, with 45 empty bands and a smearing of 0.1 eV.", "The anisotropy is for 0 K, and includes the dipolar energy. We haven't tested the orbital moments against measurements.", "The remaining notes are on the crystal's structure and ground state.", "r²SCAN can give a metal moments that are too large, or that the real one lacks, and can choose the wrong order.", "r²SCAN's large moments on Mn made several metals' volumes over 5% too large in our tests."], "values": {"anisotropy_constant_MJ_per_m3": -1.21, "anisotropy_energy_meV_per_magnetic_atom": -0.15, "easy_plane_at_right_angles_to": "c", "direction_is_clear_of_the_k_point_error": true, "field_that_turns_it_out_of_the_plane_T": 4.4, "spin_magnetisation_T": 0.69, "orbital_moments_μB": {"spins along c": {"Mn1": 0.008, "Mn2": 0.002}, "spins along a": {"Mn1": 0.002, "Mn2": 0.004}}}, "measured": ["Measured: magnetic anisotropy constant 1 MJ/m³ (D0_22, 298 K).", "Measured: saturation magnetisation 0.23 T (D0_22, 298 K)."], "structure": {"cell": {"a": 3.989, "c": 7.239}, "sites": [["Mn", "2a", 0, 0, 0], ["Mn", "4d", 0, 0.5, 0.25], ["Ga", "2b", 0, 0, 0.5]], "relaxed_in": "r²SCAN", "starting_structure": "a calculated one from the Materials Project"}, "ground_state": {"method": "r²SCAN", "program": "dft", "energy_above_hull_meV_per_atom": 9, "magnetic_order": "ferrimagnetic"}, "notes_on_the_results": {"notes": ["In the calculated order, spins are opposed in all of the Mn1–Mn2 pairs at 2.69 Å and in none of the Mn2–Mn2 pairs at 2.82 Å. An element's sites are numbered as they come in the structure. The real crystal's pattern can be another.", "Spin–orbit coupling is added to the collinear state by second variation. In r²SCAN the spin moments within atomic spheres are Mn1 −3.79, Mn2 3.65, Ga −0.09 μB.", "The spins lie in the plane at right angles to c. Along c they cost 0.145 meV per magnetic atom more, so K = −1.21 MJ/m³, to within about 0.01 from the k-points and their smearing.", "In meV per magnetic atom, the energy along a less that along c is made of −0.053 from spin–orbit coupling in second variation and −0.092 from the dipolar fields of every atom's moment (without a sample's shape). Half the change in each element's spin–orbit energy is Mn −0.045, Ga −0.007. That splits what two elements cause together equally between them, and would add up to the first part if second order were exact.", "As a magnet it has no easy axis, and so no magnetic hardness.", "The remaining notes are on the crystal's structure and ground state.", "The crystal lies 9 meV per atom above another structure of this formula, one from the Materials Project in space group I4/mmm too, with much the same sites but 8% smaller in volume."]}, "run_times": {"this_property": ["r²SCAN single point with force-theorem magnetic anisotropy (4 atoms, 864 k-points, spin-polarised): 39 s on 4 vCPUs (AMD EPYC).", "r²SCAN single point with force-theorem magnetic anisotropy (4 atoms, 864 k-points, 6,912-point k-mesh for the non-self-consistent bands, spin-polarised): 41 s on 16 vCPUs (AMD EPYC).", "pymatgen, Ewald sums of magnetic dipoles: 2 s on 4 vCPUs (AMD EPYC).", "Together these used 14 vCPU-minutes."]}}